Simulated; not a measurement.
{"material": "Ti(0001) on Ti₅Si₃(10−10) (Mn₅Si₃ structure)", "family": "metal films on silicides and a germanide", "design": {"metal": "Ti(0001)", "substrate": "Ti5Si3(10-10)"}, "interface": "Ti(0001) on Ti₅Si₃(10−10) (Mn₅Si₃ structure)", "metal_structure": "hcp", "model": "A clean film on a clean face, at 0 K. It is strained to a common cell with at least six of its atoms to a layer, and never to a smaller one or a multiple of that, even where the two lattices match, so it usually meets the face at many different sites. The work of adhesion is the work to part them, or twice the metal's surface energy if that is less. The contact angle follows from it by the Young–Dupré equation.", "method": "r²SCAN+rVV10 with PAW at 450 eV, in the DFT code. The learned potential PET-MAD searched for the face's reconstruction and the film's placing, and DFT relaxed the lowest that it found, with the ceramic's lower half held and the film's outer layers rigid. There is no dipole correction. Each material's crystal and surface energy, and an insulator's band edges, were calculated once beforehand, and aren't among this design's timed runs.", "check_against_measurements": {"summary": "No measurement of wetting was found for these crystals, so the values are unchecked. On insulating oxides and halides, the same method's changes were 0.73 J/m² off, against 0.84 for predicting none.", "properties": {}}, "work_of_adhesion_J_per_m2": 4.27, "work_to_part_J_per_m2": 4.27, "work_to_part_before_sides_relax_J_per_m2": 4.44, "work_to_part_by_PET_MAD_J_per_m2": 3.98, "given_back_as_sides_relax_J_per_m2": {"film": 0.09, "ceramic": 0.09}, "contact_angle_degrees": 39, "metal_surface_energy_J_per_m2": 2.4, "ceramic_surface_energy_mean_of_both_faces_J_per_m2": 2.5, "first_layer_above_highest_ceramic_atom_angstrom": 2.02, "first_layer_to_nearest_ceramic_atom": {"Ti–Si": {"least_angstrom": 2.54, "mean_angstrom": 2.64, "film_atoms": 10, "film_atoms_near_the_least": 10, "near_means_within_angstrom": 0.35}, "Ti–Ti": {"least_angstrom": 2.64, "mean_angstrom": 2.92, "film_atoms": 10, "film_atoms_near_the_least": 4, "near_means_within_angstrom": 0.35}}, "in_the_top_angstrom_of_a_cell_of_the_bare_face": "2 Si and 4 Ti", "area_angstrom2": 75.8, "film_principal_strains": [0.0153, 0.0057], "angle_as_laid_between_film_shortest_in_plane_bond_and_face_shortest_repeat_degrees": 30.2, "k_mesh": [5, 2, 1], "crystals": ["Ti₅Si₃ is indexed in P63/mcm, with a = 7.432 Å, c = 5.100 Å, as DFT relaxed it. It started from the Crystallography Open Database's entry 1541130, which PET-MAD relaxed first."], "structure_relaxed_by_PET_MAD": {"cell_angstrom": [[0.0, 5.1, 0.0], [-14.864, 0.0, 0.0], [0.0, 0.0, 31.5]], "elements": ["Si", "Si", "Si", "Si", "Ti", "Ti", "Ti", "Ti", "Ti", "Ti", "Ti", "Ti", "Si", "Si", "Ti", "Ti", "Ti", "Ti", "Si", "Si", "Ti", "Ti", "Ti", "Ti", "Ti", "Ti", "Ti", "Ti", "Si", "Si", "Si", "Si", "Si", "Si", "Si", "Si", "Ti", "Ti", "Ti", "Ti", "Ti", "Ti", "Ti", "Ti", "Si", "Si", "Ti", "Ti", "Ti", "Ti", "Si", "Si", "Ti", "Ti", "Ti", "Ti", "Ti", "Ti", "Ti", "Ti", "Si", "Si", "Si", "Si", "Ti", "Ti", "Ti", "Ti", "Ti", "Ti", "Ti", "Ti", "Ti", "Ti", "Ti", "Ti", "Ti", "Ti", "Ti", "Ti", "Ti", "Ti", "Ti", "Ti", "Ti", "Ti", "Ti", "Ti", "Ti", "Ti", "Ti", "Ti", "Ti", "Ti", "Ti", "Ti", "Ti", "Ti", "Ti", "Ti", "Ti", "Ti", "Ti", "Ti"], "positions_angstrom": [[-5.969, 1.273, 5.5], [-13.401, 1.273, 5.5], [-1.464, 3.825, 5.5], [-8.896, 3.825, 5.5], [-3.716, 5.099, 5.896], [-11.148, 5.099, 5.896], [-3.718, 2.549, 5.88], [-11.15, 2.549, 5.88], [-6.492, 3.821, 6.388], [-13.923, 3.821, 6.388], [-0.942, 1.277, 6.388], [-8.374, 1.277, 6.388], [-4.537, 3.82, 8.013], [-11.969, 3.82, 8.013], [-5.578, 1.273, 8.05], [-13.01, 1.273, 8.05], [-1.857, 3.827, 8.05], [-9.289, 3.827, 8.05], [-2.897, 1.278, 8.013], [-10.329, 1.278, 8.013], [-0.925, 1.276, 9.636], [-8.357, 1.276, 9.636], [-6.508, 3.825, 9.636], [-13.94, 3.825, 9.636], [-3.716, 5.1, 10.157], [-11.148, 5.1, 10.157], [-3.716, 2.55, 10.16], [-11.148, 2.55, 10.16], [-1.457, 3.825, 10.553], [-8.889, 3.825, 10.553], [-5.974, 1.275, 10.553], [-13.406, 1.275, 10.553], [-2.262, 1.289, 11.939], [-9.694, 1.264, 11.937], [-5.17, 3.815, 11.938], [-12.602, 3.84, 11.94], [0.004, 0.028, 12.333], [-7.436, -0.025, 12.329], [-0.002, 2.577, 12.333], [-7.427, 2.524, 12.329], [-2.788, 3.839, 12.866], [-10.221, 3.809, 12.865], [-4.64, 1.261, 12.865], [-12.074, 1.292, 12.868], [-0.805, 3.888, 14.478], [-8.236, 3.764, 14.473], [-1.898, 1.33, 14.474], [-9.331, 1.216, 14.47], [-5.53, 3.768, 14.47], [-12.964, 3.881, 14.474], [-6.624, 1.214, 14.473], [-14.054, 1.339, 14.48], [-4.695, 1.18, 16.176], [-12.121, 1.36, 16.181], [-2.737, 3.913, 16.18], [-10.165, 3.73, 16.176], [-0.072, 5.231, 16.607], [-7.35, 4.979, 16.601], [0.072, 2.682, 16.609], [-7.508, 2.429, 16.601], [-5.166, 3.637, 16.985], [-12.594, 3.998, 16.995], [-2.268, 1.448, 16.997], [-9.692, 1.089, 16.986], [-11.146, 5.09, 18.924], [-9.592, 7.734, 18.984], [-14.024, 4.951, 19.122], [-12.684, 7.505, 18.982], [-17.033, 4.956, 18.98], [-15.695, 7.504, 19.125], [-20.128, 5.184, 18.983], [-18.573, 7.644, 18.926], [-23.108, 5.16, 19.113], [-21.474, 7.708, 19.112], [-12.614, 5.878, 21.325], [-11.159, 8.473, 21.259], [-15.611, 5.836, 21.34], [-14.107, 8.386, 21.343], [-18.561, 5.924, 21.259], [-17.101, 8.429, 21.326], [-21.538, 5.92, 21.34], [-20.023, 8.484, 21.306], [-9.695, 5.931, 21.306], [-23.042, 8.469, 21.339], [-11.137, 5.061, 23.687], [-9.651, 7.611, 23.687], [-14.11, 5.061, 23.687], [-12.623, 7.611, 23.687], [-17.082, 5.061, 23.687], [-15.596, 7.611, 23.687], [-20.055, 5.061, 23.687], [-18.569, 7.611, 23.687], [-23.028, 5.061, 23.687], [-21.542, 7.611, 23.687], [-12.623, 5.911, 26.0], [-11.137, 8.461, 26.0], [-15.596, 5.911, 26.0], [-14.11, 8.461, 26.0], [-18.569, 5.911, 26.0], [-17.082, 8.461, 26.0], [-21.542, 5.911, 26.0], [-20.055, 8.461, 26.0], [-9.651, 5.911, 26.0], [-23.028, 8.461, 26.0]]}, "structure_relaxed_by_DFT": {"cell_angstrom": [[0.0, 5.1, 0.0], [-14.864, 0.0, 0.0], [0.0, 0.0, 31.5]], "elements": ["Si", "Si", "Si", "Si", "Ti", "Ti", "Ti", "Ti", "Ti", "Ti", "Ti", "Ti", "Si", "Si", "Ti", "Ti", "Ti", "Ti", "Si", "Si", "Ti", "Ti", "Ti", "Ti", "Ti", "Ti", "Ti", "Ti", "Si", "Si", "Si", "Si", "Si", "Si", "Si", "Si", "Ti", "Ti", "Ti", "Ti", "Ti", "Ti", "Ti", "Ti", "Si", "Si", "Ti", "Ti", "Ti", "Ti", "Si", "Si", "Ti", "Ti", "Ti", "Ti", "Ti", "Ti", "Ti", "Ti", "Si", "Si", "Si", "Si", "Ti", "Ti", "Ti", "Ti", "Ti", "Ti", "Ti", "Ti", "Ti", "Ti", "Ti", "Ti", "Ti", "Ti", "Ti", "Ti", "Ti", "Ti", "Ti", "Ti", "Ti", "Ti", "Ti", "Ti", "Ti", "Ti", "Ti", "Ti", "Ti", "Ti", "Ti", "Ti", "Ti", "Ti", "Ti", "Ti", "Ti", "Ti", "Ti", "Ti"], "positions_angstrom": [[-5.969, 1.273, 5.5], [-13.401, 1.273, 5.5], [-1.464, 3.825, 5.5], [-8.896, 3.825, 5.5], [-3.716, 5.099, 5.896], [-11.148, 5.099, 5.896], [-3.718, 2.549, 5.88], [-11.15, 2.549, 5.88], [-6.492, 3.821, 6.388], [-13.923, 3.821, 6.388], [-0.942, 1.277, 6.388], [-8.374, 1.277, 6.388], [-4.537, 3.82, 8.013], [-11.969, 3.82, 8.013], [-5.578, 1.273, 8.05], [-13.01, 1.273, 8.05], [-1.857, 3.827, 8.05], [-9.289, 3.827, 8.05], [-2.897, 1.278, 8.013], [-10.329, 1.278, 8.013], [-0.925, 1.276, 9.636], [-8.357, 1.276, 9.636], [-6.508, 3.825, 9.636], [-13.94, 3.825, 9.636], [-3.716, 5.1, 10.157], [-11.148, 5.1, 10.157], [-3.716, 2.55, 10.16], [-11.148, 2.55, 10.16], [-1.457, 3.825, 10.553], [-8.889, 3.825, 10.553], [-5.974, 1.275, 10.553], [-13.406, 1.275, 10.553], [-2.263, 1.29, 11.938], [-9.695, 1.258, 11.937], [-5.169, 3.809, 11.937], [-12.602, 3.842, 11.938], [0.003, 0.027, 12.33], [-7.437, -0.031, 12.328], [-0.004, 2.577, 12.33], [-7.428, 2.52, 12.328], [-2.788, 3.84, 12.859], [-10.22, 3.81, 12.859], [-4.644, 1.26, 12.858], [-12.076, 1.29, 12.859], [-0.81, 3.891, 14.47], [-8.24, 3.751, 14.468], [-1.884, 1.328, 14.452], [-9.32, 1.212, 14.453], [-5.543, 3.762, 14.453], [-12.979, 3.878, 14.453], [-6.623, 1.201, 14.467], [-14.054, 1.342, 14.469], [-4.701, 1.155, 16.164], [-12.125, 1.354, 16.162], [-2.735, 3.905, 16.165], [-10.16, 3.704, 16.166], [-0.062, 5.228, 16.582], [-7.354, 4.962, 16.58], [0.064, 2.678, 16.582], [-7.507, 2.412, 16.58], [-5.164, 3.6, 16.96], [-12.593, 4.002, 16.968], [-2.268, 1.451, 16.967], [-9.695, 1.05, 16.961], [-11.144, 5.063, 18.891], [-9.64, 7.71, 18.963], [-14.019, 4.985, 19.073], [-12.665, 7.507, 18.945], [-17.048, 4.957, 18.945], [-15.698, 7.535, 19.073], [-20.072, 5.16, 18.962], [-18.573, 7.616, 18.89], [-23.099, 5.132, 19.064], [-21.48, 7.683, 19.064], [-12.612, 5.896, 21.251], [-11.183, 8.462, 21.177], [-15.617, 5.848, 21.253], [-14.097, 8.398, 21.252], [-18.53, 5.912, 21.176], [-17.102, 8.447, 21.251], [-21.535, 5.886, 21.255], [-20.024, 8.456, 21.235], [-9.691, 5.905, 21.234], [-23.042, 8.435, 21.255], [-11.14, 5.078, 23.59], [-9.654, 7.628, 23.59], [-14.113, 5.078, 23.59], [-12.627, 7.628, 23.59], [-17.086, 5.078, 23.59], [-15.599, 7.628, 23.59], [-20.058, 5.078, 23.59], [-18.572, 7.628, 23.59], [-23.031, 5.078, 23.59], [-21.545, 7.628, 23.59], [-12.627, 5.928, 25.903], [-11.14, 8.478, 25.903], [-15.599, 5.928, 25.903], [-14.113, 8.478, 25.903], [-18.572, 5.928, 25.903], [-17.086, 8.478, 25.903], [-21.545, 5.928, 25.903], [-20.058, 8.478, 25.903], [-9.654, 5.928, 25.903], [-23.031, 8.478, 25.903]]}, "run_times": ["search of a film's placings with PET-MAD (104 atoms): 99 s on 16 vCPUs (AMD EPYC).", "r²SCAN+rVV10 relaxation of a slab, 5 runs (40 to 104 atoms): 48 to 738 s each on 16 vCPUs (AMD EPYC, Intel Xeon)."]}